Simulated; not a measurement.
{"series": "Sb in place of Pt at the dislocations of Pt", "what_changes": "the dislocation", "about": "These values are gathered from the members' own records, and the series may have further members that aren't given here. A pair of members is compared in the methods that have both. The methods disagree on it if two put it in opposite orders, each by more than any stated margin, and it's otherwise too close to tell if one is within that margin. Signs are counted likewise. A percentage is null where the mean size is within the margin. Agreement between methods doesn't show that they're right.", "quantities": [{"quantity": "the binding energy at the best place found, in eV (positive for attraction)", "methods_and_checks": ["Plane-wave PAW DFT, on periodic arrays of dislocations 1 to 4 nm apart. PBEsol relaxed the structures, or RPBE those of Fe, Co and Ni, and the other methods are single points. This kind of calculation narrowly missed its check against measurements. r²SCAN gave 9 of 13 bindings within a factor of 1.5 (median error 18%), while H in Al, N in Fe, O in Ta and Ag in Al were 36 to 70% too weak. Differences between like cases had 13 of 16 signs right, but a median error of 53%, where 50% was allowed. That covers only the hosts Al, Fe, Ni, Cu, Ag, Ta and W."], "members": [{"member": "1/2⟨110⟩ edge dislocation", "RPBE": 0.8}, {"member": "1/2⟨110⟩ 60° dislocation"}]}]}